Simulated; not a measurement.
{"material": "amorphous B₄₅N₄₅C₁₀ at 1.925 g/cm³", "nominal_atomic_percent": {"B": 45.0, "C": 10.0, "N": 45.0}, "how_its_cells_were_made": "Learned potentials (NEPs) cooled 6 melts of about 100 atoms (starting temperature 4100 to 4700 K) at 9.1 to 38 K/ps, at the stated density. Of several coolings of each, the amorphous one of lowest energy was annealed by the learned potential PET-MAD. The amorphous ones were 6 from NEP89. VASP, in r²SCAN+rVV10 without spin, then relaxed each glass's atoms at 0 K. Springs hindered gas molecules from forming while it was hot. The density is an input. So fast a quench leaves far more dangling bonds than a real film has, and the composition may really crystallise or unmix.", "cell": "Number 5 of 6. One cell's values scatter about the glass's.", "atoms_in_the_cell": {"B": 45, "C": 10, "N": 45}, "structure": {"method": "A learned potential's quench, last relaxed in r²SCAN+rVV10 by our DFT code.", "cubic_cell_side_angstrom": 10.218, "positions_angstrom": {"B": [[3.27, 2.44, 6.37], [1.98, 2.68, 2.29], [0.86, 6.46, 5.15], [1.91, 8.62, 1.42], [8.68, 8.24, 2.1], [4.21, 2.54, 1.65], [7.19, 9.87, 0.97], [7.51, 7.44, 0.06], [7.97, 8.94, 7.13], [10.11, 2.27, 3.81], [9.47, 8.07, 4.25], [3.36, 0.06, 5.86], [0.05, 2.24, 7.79], [9.05, 0.34, 8.87], [5.98, 5.96, 8.4], [4.25, 0.71, 8.08], [4.33, 8.31, 4.7], [8.35, 0.31, 3.18], [2.48, 6.66, 6.87], [0.45, 8.09, 7.22], [2.81, 1.27, 0.07], [4.99, 6.06, 3.91], [7.81, 2.7, 3.89], [7.12, 5.06, 4.62], [0.88, 0.51, 2.15], [2.39, 9.4, 3.69], [1.74, 3.84, 4.45], [5.19, 0.85, 0.18], [6.54, 7.5, 5.36], [9.08, 5.91, 1.32], [2.3, 8.45, 9.11], [1.0, 0.03, 8.54], [7.15, 3.71, 9.52], [8.51, 7.02, 7.94], [0.67, 7.23, 2.68], [5.58, 9.42, 6.56], [6.57, 10.09, 8.7], [2.02, 1.46, 4.43], [9.42, 4.38, 4.81], [3.97, 4.75, 6.89], [5.65, 3.76, 3.16], [3.02, 7.14, 2.9], [7.81, 5.72, 9.28], [3.42, 4.6, 2.72], [9.79, 4.67, 7.95]], "C": [[7.13, 7.11, 8.73], [1.55, 0.32, 10.0], [6.37, 1.56, 2.26], [4.61, 5.94, 7.72], [8.81, 3.73, 0.8], [1.95, 5.24, 5.15], [0.28, 0.51, 0.63], [8.79, 6.75, 5.01], [3.58, 6.88, 7.93], [8.02, 2.96, 0.14]], "N": [[7.74, 8.53, 1.03], [2.05, 9.15, 0.14], [2.42, 0.15, 4.73], [1.17, 8.92, 8.17], [5.48, 10.2, 7.76], [1.92, 7.21, 1.92], [0.6, 7.62, 4.08], [8.06, 3.98, 4.56], [4.09, 3.39, 6.96], [4.51, 3.72, 2.34], [4.42, 9.3, 5.72], [8.8, 1.62, 3.77], [6.34, 0.08, 10.1], [7.49, 6.42, 5.11], [2.82, 5.46, 6.11], [9.09, 5.74, 8.33], [10.16, 0.91, 7.99], [5.87, 4.91, 3.98], [2.87, 2.17, 1.23], [2.41, 2.59, 5.13], [9.69, 5.78, 5.13], [1.08, 1.68, 3.08], [2.18, 3.91, 2.93], [9.55, 4.52, 1.42], [9.16, 8.04, 7.14], [9.31, 0.41, 0.12], [6.81, 8.67, 6.22], [6.55, 2.58, 3.16], [5.31, 7.27, 4.65], [5.27, 1.57, 1.47], [6.67, 4.73, 8.82], [7.98, 6.15, 0.46], [0.22, 3.49, 4.44], [3.77, 5.94, 3.14], [1.66, 9.63, 2.45], [3.34, 1.01, 6.94], [7.93, 9.97, 8.19], [9.57, 7.08, 2.02], [1.21, 7.15, 6.48], [8.83, 9.12, 3.32], [4.05, 1.05, 9.52], [3.31, 8.3, 3.71], [0.12, 3.53, 7.63], [7.21, 0.5, 2.21], [3.46, 7.71, 8.97]]}}, "density": {"method": "It's an input.", "g_per_cm3": 1.93}, "pressure": {"method": "The static pressure at that density, in r²SCAN+rVV10 by our DFT code.", "known_error": "It was within 1.5 GPa of VASP's in 19 films. It depends on the quench, and isn't a prediction of a deposited film's stress.", "gpa": -1.5}, "thermal_conductivity": {"method": "Calculated by the harmonic theory of Allen and Feldman, in r²SCAN+rVV10 without spin, by our plane-wave PAW DFT code. That relaxed the cell's atoms again at its volume, to 0.003 eV/Å, and found its force constants by perturbation theory, at 500 eV and the k-point (¼, ¼, ¼). They were interpolated to 4×4×4 wavevectors, with the long-ranged forces of the Born charges. A mode's diffusivity sums its couplings to the others by the heat flux, and we gave that sum's delta function a Gaussian's standard deviation of 2.4 meV, which is four spacings of the lower half of the modes. The modes have Bose–Einstein statistics, and the structure is frozen at every temperature. Anharmonicity, the long free paths of sound waves, any electrons' heat and a film's interfaces are left out.", "known_error": "It failed its check, and can read far too low. For 17 films of silicon nitride, silicon and carbon at room temperature, it gave a median 0.7 of the measured value, and 0.4 to 1.0 for eight in ten. It told them apart no better than one constant does. Hydrogenated silicon came out at a third of the measured value, and a bulk diamond-like carbon at under a tenth. Three carbon films read 0.8 to 1.5 at room temperature, and 0.4 to 0.9 at 100 K.", "at_300_k_w_per_m_k": 1.35, "along_x_y_and_z_at_300_k_w_per_m_k": [1.34, 1.58, 1.14], "by_temperature_w_per_m_k": {"100 K": 0.367, "150 K": 0.625, "200 K": 0.891, "250 K": 1.14, "300 K": 1.35, "400 K": 1.68, "500 K": 1.91, "600 K": 2.07}}, "dielectric_response": {"method": "Perturbation theory in r²SCAN+rVV10 by our DFT code, on a shifted 2×2×2 mesh, with the ions' part from the harmonic modes at Γ. One soft mode can dominate that part in a cell.", "known_error": "These weren't checked against measurements, and defect levels in a quenched cell's gap can inflate them. In 16 cells the electronic constant was a median 7% above that of a method in VASP, and the static one 11%.", "electronic_dielectric_constant": 4.11, "static_dielectric_constant": 5.87, "mean_born_charges_e": {"B": 2.03, "C": -0.03, "N": -2.02}}, "run_times": ["r²SCAN+rVV10 relaxation, perturbation theory with a field and Allen–Feldman sums in our DFT code (100 atoms): 514 s on 16 vCPUs (AMD EPYC)."]}